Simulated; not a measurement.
{"material": "amorphous Hf₀.₇Si₀.₃O₂ on monolayer MoSe₂", "family": "amorphous insulators on monolayer channels", "design": {"channel": "MoSe2", "host": "Hf", "guest": "Si", "share": 0.3, "nitrogen": 0}, "what": "one periodic stack of amorphous Hf₀.₇Si₀.₃O₂ and monolayer MoSe₂, with two interfaces", "formula": "Hf28Mo12H8O84Se24Si12", "method": "A stack is periodic, with one perfect trigonal prismatic sheet of 12 formula units between the two faces of a film of the insulator. The film was melted and quenched alone by the learned potential PET-MAD, with every mass set to 25 u, and four hydrogens on each face, which extra anions balance (two H₂O in an oxide). Restraints kept it within 21 Å, the anions apart, and each hydrogen on an anion near its face. That potential, with D3's dispersion, laid the sheet on the film and set the stack's height. Then r²SCAN+rVV10 relaxed its atoms for up to about eight steps at Γ, and r²SCAN at one other k-point lined up the sheet and the film's middle by the potentials at their atoms. The insulator's edges are medians over 6 cells of the glass alone, which PET-MAD quenched and r²SCAN relaxed. They are from PBE0 with 1/ε∞ of exact exchange, in one snapshot of PET-MAD's zero-point and 300 K vibrations. The sheet is cut from the 2H crystal, as r²SCAN+rVV10 relaxes that. Its edges are the free sheet's in HSE06, each moved as spin–orbit coupling moves r²SCAN's. The code is our DFT code, but for the crystal, the spin–orbit shifts and the glass's ε∞, which are VASP's.", "check_against_measurements": {"summary": "This method failed its check, against 20 barriers for holes by photoemission on MoS₂ and WS₂ of one or more layers. A change of insulator was 1.31 eV off (root mean square), where 0.5 was allowed and predicting no change gives 1.28. The values were 1.0 eV off, and the worst, one each of TiO₂ and ZnO, 2.5 eV. Three changes of channel on silica were 0.95 eV off, against 0.57. Six conduction edges by internal photoemission were from 0.4 eV too low to 1.4 eV too high. These figures are from before hydrogen was tethered to the anions in the melt. The channel's gap, which the barrier for electrons subtracts, is unchecked, as are the density, the permittivity and the bonds.", "properties": {}}, "caveats": ["The barriers rest on the dipoles of the film's faces, which the potential and the assumed amount of hydrogen set, and the standard errors leave that out. The potential feels no long-range field, and nothing keeps a film unpolarised. So a stack's barriers are for the film's middle, between faces whose own can differ by 2 eV. An insulator that is grown on a sheet may meet it quite differently, and its screening of the sheet's gap isn't included.", "A stack has a gap if r²SCAN gives it over 0.3 eV at its one k-point. The others are averaged in, and the mean is unsound if they are the majority.", "By our own rule, a cell is partly crystallised if its cations' strongest Bragg peak is over half a perfect crystal's. Glassy ones have 0.15 to 0.4 of it, and some lie between.", "The hybrid's gaps of these glasses can miss those of real films by about 2 eV either way. Silica's is 9.9 eV against a measured 8.9 (Afanas'ev and Stesmans, 2000).", "The quick quench leaves defects in some films, such as molecules of water, or silicon with under four anions."], "this_stack": {"electron_barrier_ev": 1.872, "hole_barrier_ev": 3.227, "r2scan_gap_at_one_k_point_ev": 2.003}, "mean_of_all_stacks": {"electron_barrier_ev": 1.999, "hole_barrier_ev": 3.102, "percent_with_a_gap": 100.0}, "partly_crystallised": false, "strongest_bragg_peak_of_the_cations": 0.241, "closest_pair_across_without_hydrogen": {"atoms": "Se–O", "angstrom": 2.98}, "hydrogens_on_no_anion": 0, "oxygens_with_two_or_more_hydrogens": 1, "silicons_with_under_four_anions": 0, "quench_ps": 13.8, "structure_from_learned_potential": {"lattice_angstrom": [[11.46, 0.0, 0.0], [-5.73, 9.924, 0.0], [0.0, 0.0, 24.875]], "sites_fractional": [["Mo", 0.182, 0.6641, 0.0748], ["Se", 0.8482, 0.3278, 0.0088], ["Se", 0.8504, 0.3294, 0.1423], ["Mo", 0.3488, 0.9957, 0.0756], ["Se", 0.0151, 0.6619, 0.0081], ["Se", 0.0158, 0.6627, 0.1415], ["Mo", 0.1815, 0.1609, 0.0751], ["Se", 0.8488, 0.8278, 0.0084], ["Se", 0.8501, 0.8286, 0.1416], ["Mo", 0.3496, 0.4961, 0.0751], ["Se", 0.0156, 0.1614, 0.0083], ["Se", 0.0149, 0.1604, 0.1411], ["Mo", 0.5146, 0.8282, 0.0762], ["Se", 0.1821, 0.4957, 0.0086], ["Se", 0.1827, 0.4979, 0.14], ["Mo", 0.5159, 0.3287, 0.0758], ["Se", 0.1828, 0.9953, 0.0084], ["Se", 0.1812, 0.995, 0.1419], ["Mo", 0.6828, 0.6621, 0.0756], ["Se", 0.3494, 0.329, 0.0092], ["Se", 0.3476, 0.3285, 0.1418], ["Mo", 0.8504, 0.9946, 0.0753], ["Se", 0.5162, 0.6632, 0.0091], ["Se", 0.5154, 0.6615, 0.1422], ["Mo", 0.6824, 0.1631, 0.0762], ["Se", 0.3503, 0.8301, 0.0091], ["Se", 0.3478, 0.8289, 0.1422], ["Mo", 0.8496, 0.4955, 0.0753], ["Se", 0.516, 0.1625, 0.0095], ["Se", 0.5152, 0.1624, 0.1426], ["Mo", 0.0159, 0.8285, 0.0749], ["Se", 0.6824, 0.4953, 0.0091], ["Se", 0.6831, 0.4955, 0.1418], ["Mo", 0.0149, 0.3276, 0.075], ["Se", 0.6832, 0.9952, 0.011], ["Se", 0.6829, 0.9955, 0.1423], ["Hf", 0.2549, 0.4251, 0.4258], ["O", 0.9112, 0.9984, 0.7718], ["O", 0.2022, 0.5504, 0.4532], ["Si", 0.3337, 0.1055, 0.3934], ["O", 0.5657, 0.4668, 0.4854], ["O", 0.9021, 0.6368, 0.4281], ["O", 0.6171, 0.3132, 0.6285], ["O", 0.456, 0.4815, 0.3051], ["Hf", 0.6015, 0.3609, 0.706], ["Hf", 0.8275, 0.8304, 0.5612], ["O", 0.531, 0.2168, 0.529], ["Hf", 0.8382, 0.9539, 0.6994], ["O", 0.6988, 0.6471, 0.3811], ["O", 0.4821, 0.3203, 0.7687], ["O", 0.2681, 0.7978, 0.2878], ["Hf", 0.1843, 0.0443, 0.6965], ["O", 0.1913, 0.2028, 0.666], ["Si", 0.1145, 0.6705, 0.3041], ["O", 0.4106, 0.7428, 0.5126], ["O", 0.3858, 0.2985, 0.5838], ["O", 0.9161, 0.9863, 0.4228], ["Hf", 0.8122, 0.6654, 0.3101], ["Si", 0.6094, 0.0933, 0.8431], ["Hf", 0.2528, 0.3564, 0.6138], ["O", 0.9797, 0.852, 0.5007], ["O", 0.4139, 0.0663, 0.4396], ["O", 0.5212, 0.0468, 0.6225], ["Si", 0.0675, 0.58, 0.7481], ["O", 0.0525, 0.2497, 0.5826], ["Si", 0.3824, 0.911, 0.3279], ["Hf", 0.8459, 0.2465, 0.7736], ["Si", 0.4323, 0.0029, 0.68], ["Hf", 0.567, 0.4526, 0.4025], ["O", 0.2658, 0.8624, 0.8833], ["O", 0.5372, 0.9845, 0.3022], ["O", 0.3577, 0.938, 0.5448], ["O", 0.5484, 0.0139, 0.7188], ["O", 0.9418, 0.7517, 0.5931], ["Si", 0.9146, 0.1112, 0.5796], ["O", 0.3485, 0.0329, 0.3391], ["O", 0.6319, 0.8384, 0.7188], ["Hf", 0.7331, 0.2082, 0.6455], ["O", 0.9884, 0.6915, 0.2861], ["O", 0.7354, 0.2421, 0.8371], ["O", 0.6679, 0.015, 0.8021], ["O", 0.2148, 0.0539, 0.5276], ["O", 0.3226, 0.2075, 0.8838], ["O", 0.3996, 0.1272, 0.6808], ["O", 0.7372, 0.5496, 0.7021], ["O", 0.8268, 0.1339, 0.6986], ["O", 0.0766, 0.5204, 0.2848], ["Hf", 0.0392, 0.3334, 0.3104], ["Hf", 0.0398, 0.5835, 0.4329], ["Hf", 0.9021, 0.7021, 0.6709], ["Hf", 0.2146, 0.5844, 0.5373], ["O", 0.7076, 0.6717, 0.2507], ["O", 0.3306, 0.4882, 0.5355], ["O", 0.1258, 0.6822, 0.3689], ["O", 0.0346, 0.6398, 0.6914], ["O", 0.9118, 0.9992, 0.622], ["O", 0.3945, 0.8482, 0.385], ["Hf", 0.853, 0.7772, 0.4299], ["O", 0.1799, 0.0404, 0.4127], ["O", 0.2082, 0.4126, 0.3511], ["O", 0.1541, 0.259, 0.4657], ["O", 0.758, 0.7673, 0.6532], ["O", 0.4345, 0.7647, 0.6295], ["Hf", 0.6225, 0.1795, 0.4676], ["Hf", 0.5363, 0.9164, 0.5661], ["Hf", 0.2344, 0.672, 0.6577], ["O", 0.7097, 0.4611, 0.3271], ["O", 0.665, 0.1376, 0.3875], ["O", 0.0335, 0.0657, 0.8663], ["Hf", 0.3716, 0.8723, 0.4615], ["Hf", 0.1306, 0.8452, 0.5504], ["Si", 0.5654, 0.9071, 0.757], ["O", 0.4532, 0.5481, 0.428], ["O", 0.6327, 0.8095, 0.5709], ["O", 0.9439, 0.4391, 0.7647], ["O", 0.2502, 0.9891, 0.7685], ["O", 0.5988, 0.5844, 0.5791], ["Hf", 0.7677, 0.3392, 0.3578], ["O", 0.1963, 0.9669, 0.6215], ["O", 0.8779, 0.3587, 0.6072], ["O", 0.9485, 0.4092, 0.3853], ["O", 0.5743, 0.022, 0.9016], ["O", 0.9904, 0.8878, 0.7019], ["O", 0.9092, 0.0243, 0.5263], ["O", 0.4661, 0.0733, 0.8227], ["O", 0.6656, 0.3487, 0.4229], ["O", 0.7219, 0.7483, 0.4887], ["Hf", 0.3702, 0.1148, 0.5819], ["O", 0.7945, 0.271, 0.5066], ["O", 0.4138, 0.4989, 0.6598], ["O", 0.1992, 0.5076, 0.613], ["O", 0.7568, 0.0858, 0.5884], ["O", 0.997, 0.1439, 0.3344], ["O", 0.1675, 0.7046, 0.5863], ["Si", 0.8702, 0.4019, 0.5454], ["Hf", 0.519, 0.6185, 0.5067], ["O", 0.4264, 0.8078, 0.7856], ["O", 0.0004, 0.2396, 0.8039], ["Si", 0.8974, 0.9984, 0.3576], ["O", 0.3015, 0.861, 0.6893], ["O", 0.9008, 0.8589, 0.3435], ["Hf", 0.351, 0.1703, 0.8101], ["O", 0.7104, 0.2765, 0.7192], ["O", 0.7435, 0.9686, 0.3443], ["Hf", 0.0859, 0.0693, 0.4748], ["O", 0.1082, 0.6922, 0.7941], ["O", 0.0141, 0.4955, 0.5163], ["O", 0.1971, 0.5733, 0.7265], ["O", 0.1782, 0.1584, 0.7759], ["O", 0.7909, 0.4849, 0.5465], ["O", 0.403, 0.2693, 0.3878], ["O", 0.7941, 0.2124, 0.304], ["O", 0.1082, 0.3103, 0.2425], ["Si", 0.034, 0.1186, 0.8056], ["Hf", 0.5971, 0.4099, 0.5594], ["Si", 0.6824, 0.0656, 0.3325], ["O", 0.1723, 0.7589, 0.4814], ["Hf", 0.5533, 0.6799, 0.643], ["O", 0.5745, 0.989, 0.4898], ["Hf", 0.2837, 0.8528, 0.8064], ["H", 0.37, 0.4751, 0.315], ["H", 0.6116, 0.629, 0.2574], ["H", 0.4281, 0.4059, 0.2811], ["H", 0.1424, 0.3873, 0.2189], ["H", 0.3561, 0.2642, 0.9151], ["H", 0.3433, 0.9201, 0.9049], ["H", 0.6443, 0.017, 0.9212], ["H", 0.1194, 0.1103, 0.8847]]}, "structure_after_r2scan": {"lattice_angstrom": [[11.46, 0.0, 0.0], [-5.73, 9.924, 0.0], [0.0, 0.0, 24.875]], "sites_fractional": [["Mo", 0.24, 0.6689, 0.0743], ["Se", 0.9067, 0.3346, 0.0076], ["Se", 0.9071, 0.3345, 0.1414], ["Mo", 0.4075, 0.002, 0.0748], ["Se", 0.0732, 0.6677, 0.0074], ["Se", 0.0741, 0.6686, 0.1415], ["Mo", 0.2401, 0.1675, 0.0741], ["Se", 0.9075, 0.8337, 0.007], ["Se", 0.9079, 0.8352, 0.1411], ["Mo", 0.4068, 0.5017, 0.074], ["Se", 0.0742, 0.1678, 0.0069], ["Se", 0.0728, 0.1651, 0.1403], ["Mo", 0.5731, 0.8353, 0.0743], ["Se", 0.2395, 0.5013, 0.0074], ["Se", 0.2405, 0.5024, 0.1402], ["Mo", 0.5744, 0.3358, 0.0753], ["Se", 0.2408, 0.0011, 0.0077], ["Se", 0.24, 0.0012, 0.1414], ["Mo", 0.7413, 0.6686, 0.0745], ["Se", 0.4081, 0.3354, 0.0082], ["Se", 0.4059, 0.335, 0.1414], ["Mo", 0.9075, 0.0004, 0.0736], ["Se", 0.5742, 0.6687, 0.0076], ["Se", 0.573, 0.6684, 0.1402], ["Mo", 0.7403, 0.1688, 0.0747], ["Se", 0.4064, 0.8349, 0.0078], ["Se", 0.4069, 0.835, 0.1415], ["Mo", 0.9076, 0.5016, 0.0747], ["Se", 0.5737, 0.1703, 0.0085], ["Se", 0.5739, 0.1685, 0.1419], ["Mo", 0.0737, 0.8343, 0.0743], ["Se", 0.7409, 0.5014, 0.008], ["Se", 0.7416, 0.5027, 0.1418], ["Mo", 0.073, 0.3333, 0.0743], ["Se", 0.7406, 0.002, 0.0079], ["Se", 0.7414, 0.0015, 0.141], ["Hf", 0.2371, 0.4197, 0.4288], ["O", 0.8947, 0.9993, 0.7712], ["O", 0.184, 0.546, 0.4536], ["Si", 0.3121, 0.0995, 0.3947], ["O", 0.5464, 0.4639, 0.4847], ["O", 0.894, 0.6435, 0.4201], ["O", 0.5971, 0.3097, 0.6272], ["O", 0.4503, 0.472, 0.3221], ["Hf", 0.5807, 0.3578, 0.7048], ["Hf", 0.8083, 0.8266, 0.5622], ["O", 0.5132, 0.2151, 0.5284], ["Hf", 0.8197, 0.9535, 0.6995], ["O", 0.6832, 0.6456, 0.383], ["O", 0.4669, 0.3163, 0.7695], ["O", 0.2581, 0.7984, 0.2881], ["Hf", 0.1676, 0.0423, 0.6973], ["O", 0.1743, 0.2004, 0.6657], ["Si", 0.1083, 0.6692, 0.3059], ["O", 0.3937, 0.7401, 0.5127], ["O", 0.3672, 0.2963, 0.5827], ["O", 0.8963, 0.9842, 0.4235], ["Hf", 0.8031, 0.6638, 0.3129], ["Si", 0.5969, 0.0917, 0.845], ["Hf", 0.2356, 0.3533, 0.6134], ["O", 0.9604, 0.8461, 0.5014], ["O", 0.3928, 0.0615, 0.441], ["O", 0.504, 0.0444, 0.6231], ["Si", 0.0501, 0.5791, 0.7486], ["O", 0.0345, 0.2472, 0.5824], ["Si", 0.3707, 0.913, 0.328], ["Hf", 0.8273, 0.2464, 0.7723], ["Si", 0.4143, 0.0015, 0.6803], ["Hf", 0.5473, 0.4498, 0.4004], ["O", 0.238, 0.8578, 0.8855], ["O", 0.5238, 0.9887, 0.3013], ["O", 0.3393, 0.9346, 0.5454], ["O", 0.5282, 0.0134, 0.7204], ["O", 0.9243, 0.7488, 0.5942], ["Si", 0.8961, 0.1089, 0.5791], ["O", 0.3312, 0.0305, 0.3401], ["O", 0.6132, 0.8385, 0.7187], ["Hf", 0.7146, 0.2079, 0.6442], ["O", 0.979, 0.6869, 0.2909], ["O", 0.7204, 0.2414, 0.8371], ["O", 0.6526, 0.0151, 0.8015], ["O", 0.1961, 0.0498, 0.5278], ["O", 0.3008, 0.2038, 0.884], ["O", 0.3828, 0.1266, 0.6808], ["O", 0.7169, 0.5461, 0.7006], ["O", 0.8073, 0.1323, 0.6978], ["O", 0.0718, 0.5205, 0.2857], ["Hf", 0.0266, 0.3315, 0.3106], ["Hf", 0.0238, 0.5816, 0.432], ["Hf", 0.8842, 0.7008, 0.6716], ["Hf", 0.1962, 0.5821, 0.5372], ["O", 0.7161, 0.6757, 0.2512], ["O", 0.3117, 0.4845, 0.5338], ["O", 0.1261, 0.6793, 0.3707], ["O", 0.0174, 0.64, 0.692], ["O", 0.8918, 0.997, 0.622], ["O", 0.3874, 0.8529, 0.3852], ["Hf", 0.8351, 0.7766, 0.4303], ["O", 0.157, 0.0312, 0.4133], ["O", 0.192, 0.4009, 0.3538], ["O", 0.1337, 0.2532, 0.4682], ["O", 0.7406, 0.7653, 0.6539], ["O", 0.4155, 0.76, 0.6294], ["Hf", 0.6042, 0.1776, 0.4669], ["Hf", 0.5182, 0.9141, 0.5663], ["Hf", 0.2156, 0.6685, 0.6577], ["O", 0.6878, 0.4575, 0.327], ["O", 0.6486, 0.1374, 0.3872], ["O", 0.0155, 0.0724, 0.8656], ["Hf", 0.3544, 0.8693, 0.4613], ["Hf", 0.1129, 0.8421, 0.5512], ["Si", 0.5469, 0.9061, 0.7576], ["O", 0.4352, 0.547, 0.4281], ["O", 0.6175, 0.811, 0.5725], ["O", 0.9236, 0.4398, 0.7649], ["O", 0.2383, 0.9875, 0.769], ["O", 0.5823, 0.5845, 0.5784], ["Hf", 0.7507, 0.3389, 0.3571], ["O", 0.1801, 0.9654, 0.6219], ["O", 0.8599, 0.3591, 0.6063], ["O", 0.9311, 0.4093, 0.3849], ["O", 0.5731, 0.0185, 0.9027], ["O", 0.9735, 0.8874, 0.7017], ["O", 0.8906, 0.02, 0.5265], ["O", 0.4507, 0.0708, 0.8275], ["O", 0.6481, 0.3473, 0.4222], ["O", 0.7036, 0.7461, 0.4896], ["Hf", 0.3528, 0.113, 0.5811], ["O", 0.7768, 0.2694, 0.5057], ["O", 0.399, 0.4952, 0.659], ["O", 0.1836, 0.5055, 0.6127], ["O", 0.7393, 0.0859, 0.5875], ["O", 0.9804, 0.1414, 0.335], ["O", 0.1478, 0.7005, 0.5868], ["Si", 0.8517, 0.4006, 0.5443], ["Hf", 0.501, 0.6165, 0.5054], ["O", 0.4089, 0.8071, 0.7872], ["O", 0.9864, 0.2428, 0.7995], ["Si", 0.8797, 0.9966, 0.358], ["O", 0.2844, 0.8585, 0.6882], ["O", 0.8838, 0.8584, 0.3438], ["Hf", 0.3362, 0.1682, 0.8112], ["O", 0.6925, 0.2765, 0.718], ["O", 0.7263, 0.9677, 0.3446], ["Hf", 0.0663, 0.0642, 0.4756], ["O", 0.0943, 0.6921, 0.7943], ["O", 0.996, 0.4952, 0.5158], ["O", 0.1773, 0.5689, 0.7263], ["O", 0.1625, 0.1543, 0.7754], ["O", 0.7716, 0.4831, 0.5444], ["O", 0.38, 0.2627, 0.3911], ["O", 0.7806, 0.2134, 0.3042], ["O", 0.0945, 0.3085, 0.243], ["Si", 0.0189, 0.1213, 0.8041], ["Hf", 0.5777, 0.4088, 0.558], ["Si", 0.668, 0.0669, 0.3322], ["O", 0.1555, 0.7556, 0.482], ["Hf", 0.5365, 0.6782, 0.643], ["O", 0.5554, 0.9877, 0.4904], ["Hf", 0.2672, 0.8519, 0.8096], ["H", 0.3533, 0.4435, 0.3261], ["H", 0.6409, 0.668, 0.2307], ["H", 0.4575, 0.4186, 0.2934], ["H", 0.1385, 0.3874, 0.2205], ["H", 0.3418, 0.2642, 0.9139], ["H", 0.2998, 0.9171, 0.9123], ["H", 0.6439, 0.0063, 0.9178], ["H", 0.1004, 0.1134, 0.8847]]}, "definitions": "The barrier for holes is the channel's valence edge less the insulator's, and that for electrons is the insulator's conduction edge less the channel's. By our own rule, the glass's valence edge passes over one filled level for every 20 anions, which in oxides usually puts it 0.2 to 0.7 eV under the highest, and with nitrogen can put it further. Its conduction edge passes over up to as many empty levels that are spread over fewer than ten atoms.", "run_times": ["r²SCAN and HSE06 on the channel in our DFT code, 2 runs (3 to 12 atoms): 10 to 58 s each on 16 vCPUs (AMD EPYC).", "melt, quench and vibrations of the glass with PET-MAD, 6 runs (102 atoms): 1,969 to 2,621 s each on 4 vCPUs (AMD EPYC).", "r²SCAN relaxation of the glass in our DFT code, 6 runs (102 atoms): 174 to 953 s each on 16 vCPUs (AMD EPYC, Intel Xeon).", "levels of the glass in our DFT code, once with HSE06 and twice with dielectric-dependent PBE0, 6 runs (102 atoms): 341 to 704 s each on 16 vCPUs (AMD EPYC, Intel Xeon).", "melt and quench of the film with PET-MAD, 16 runs (132 atoms): 1,466 to 2,608 s each on 4 vCPUs (AMD EPYC).", "relaxation of the sheet on the film with PET-MAD and D3, 16 runs (168 atoms): 446 to 769 s each on 4 vCPUs (AMD EPYC).", "r²SCAN+rVV10 relaxation of the stack in our DFT code, 16 runs (168 atoms): 84 to 420 s each on 16 vCPUs (AMD EPYC, Intel Xeon)."]}